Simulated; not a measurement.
{"formula": "C14H10CoN8O2", "space_group": "C2/m", "property": "band gap and magnetic moments under pressure", "method": {"name": "r²SCAN+rVV10, from cells of slightly less and more volume with the shape and atoms relaxed, at 0 K", "program": "dft", "known_error": "In our tests of r²SCAN on nine mostly stiff crystals without moments, the gap's dE/d ln V was on average 1.0 eV from the measured one and its dE/dP 7 meV per GPa, though a soft crystal's error per GPa can be many times that, and those tests say nothing of a magnet's slopes."}, "notes": ["The remaining notes are on the crystal's structure and ground state.", "Without a U, the gap in r²SCAN+rVV10 of a compound with moments on an open d shell can be several times too narrow.", "r²SCAN+rVV10 can choose the wrong magnetic order, or give one to a crystal that really has none."], "caution": "Some of these results are doubtful; see the notes after them.", "structure": {"cell": {"a": 17.162, "b": 7.239, "c": 6.576, "beta": 108.84}, "sites": [["Co", "2a", 0, 0, 0], ["C", "4i", 0.1392, 0, 0.5126], ["C", "4i", 0.1899, 0, 0.7241], ["C", "4i", 0.2552, 0, 0.3954], ["C", "4i", 0.2749, 0, 0.7725], ["C", "4i", 0.3073, 0, 0.6041], ["C", "8j", 0.0428, 0.3457, 0.7637], ["O", "4i", 0.1266, 0, 0.1482], ["N", "4i", 0.1722, 0, 0.3513], ["N", "4i", 0.4274, 0, 0.2792], ["N", "8j", 0.0195, 0.2012, 0.7977], ["H", "4i", 0.0729, 0, 0.4629], ["H", "4i", 0.1615, 0, 0.8494], ["H", "4i", 0.2755, 0, 0.2563], ["H", "4i", 0.3152, 0, 0.9375], ["H", "4i", 0.373, 0, 0.631]], "relaxed_in": "r²SCAN+rVV10", "starting_structure": "a measured one from the Crystallography Open Database"}, "values": {"gap_slope_with_pressure_meV_per_GPa": null, "gap_slope_with_log_volume_eV": null, "least_direct_gap_slope_with_log_volume_eV": null, "log_moment_slope_with_log_volume": null, "hydrostatic_bulk_modulus_GPa": null}, "ground_state": {"method": "r²SCAN+rVV10", "program": "dft", "energy_above_hull_meV_per_atom": 367, "band_gap_eV": 1.59, "magnetic_order": "antiferromagnetic"}, "notes_on_the_results": {"notes": ["Under pressure the cell has a strain that costs next to nothing, so no slope is given.", "Its elastic constants didn't settle whether the structure is mechanically stable, and these results are for it with its symmetry kept."]}, "run_times": {"this_property": ["r²SCAN+rVV10 relaxation in a fixed cell, 7 runs (70 atoms, 60 k-points, spin-polarised): from 2.4 min (5 steps) to 8.3 min (14 steps) on 16 vCPUs (AMD EPYC), summing to 37 min."]}}